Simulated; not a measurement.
{"formula": "La2MnScSe6", "space_group": "P2_1/c", "property": "magnetic moments under pressure", "method": {"name": "r²SCAN+rVV10, from cells of slightly less and more volume with the shape and atoms relaxed, at 0 K", "program": "dft", "known_error": "In our tests of r²SCAN on three strongly magnetic metals, the net moment's fall with pressure was within 12% of the measured one in two of them, but three times too small in YFe₂, and in 29 crystals whose d ln m/d ln V was 1 or more, another meta-GGA found no magnetic order in half, and typically differed by a factor of two in the rest."}, "notes": ["The remaining notes are on the crystal's structure and ground state.", "r²SCAN+rVV10 can give a metal moments that are too large, or that the real one lacks, and can choose the wrong order."], "caution": "The crystal's structure or ground state is in some doubt; see the notes after the results.", "values": {"log_moment_slope_with_log_volume": 0.37, "hydrostatic_bulk_modulus_GPa": 64.1}, "structure": {"cell": {"a": 6.68, "b": 7.591, "c": 11.767, "beta": 124.15}, "sites": [["La", "4e", 0.2037, 0.109, 0.7477], ["Mn", "2a", 0, 0, 0], ["Sc", "2d", 0.5, 0, 0.5], ["Se", "4e", 0.1185, 0.181, 0.4444], ["Se", "4e", 0.2688, 0.6777, 0.4481], ["Se", "4e", 0.3602, 0.0228, 0.2408]], "relaxed_in": "r²SCAN+rVV10", "starting_structure": "a calculated one from the Alexandria database"}, "ground_state": {"method": "r²SCAN+rVV10", "program": "dft", "energy_above_hull_meV_per_atom": 38, "magnetic_order": "antiferromagnetic", "kind_of_order_is_decided_in_this_method": false}, "notes_on_the_results": {"notes": ["With 2% less and more volume (steps of 0.02 in ln V), and the shape and atoms relaxed, in the same magnetic order, the pressure changes by +1.33 and −1.23 GPa, which is a bulk modulus of 64.1 GPa. Each 1% of volume changes a by 0.54%, b by 0.23% and c by 0.36%, and the angles too.", "The integral of the spin density's size, which is 0.47 μB per atom, changes by −0.73% when squeezed and by +0.75% when stretched, so d ln m/d ln V is 0.37.", "The remaining notes are on the crystal's structure and ground state.", "The magnetic order is undecided, since the lowest states are too close to rank with confidence.", "The ground state's bands, in r²SCAN+rVV10, touch or overlap only slightly, and that functional can close a real gap."]}, "run_times": {"this_property": ["r²SCAN+rVV10 relaxation in a fixed cell, 11 runs (40 atoms, 96 k-points, spin-polarised): from 2.5 min (3 steps) to 4.9 min (5 steps) on 16 vCPUs (AMD EPYC), summing to 41 min."]}}